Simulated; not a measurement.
{"material": "amorphous Sc₀.₈Ta₀.₂O₁.₇ on Ge", "family": "amorphous insulators on silicon, germanium and other cubic channels", "design": {"channel": "Ge", "host": "Sc", "guest": "Ta", "share": 0.2, "nitrogen": 0}, "what": "one cell of amorphous Sc₀.₈Ta₀.₂O₁.₇", "formula": "Sc32Ta8O68", "method": "Quenched from the melt with the learned potential PET-MAD, which also gave the vibrations, and relaxed with its cell in r²SCAN (our DFT code). The gap with vibrations is from one snapshot, so its difference from the gap at rest is noisy. A gap is at Γ. It passes over one filled level for every 20 anions, and up to as many empty ones that are spread over fewer than ten atoms. Our DFT code is version 0.2.0, and VASP is version 6.6.1, in our patched build r10. PET-MAD gives forces in two ways, as the gradient of its energy and by a quicker direct prediction, which needn't agree with it. This cell was quenched with the gradient, and the glasses in the method's own check against measurements with the direct forces. The optical permittivity is from r²SCAN in VASP.", "check_against_measurements": {"summary": "This method failed its check, against internal photoemission from one group on 12 channels and photoemission from seven groups on silicon. Between channels, a change in the insulator's conduction edge over the channel's valence edge was 0.68 eV off (root mean square), where 0.5 was allowed and predicting no change gives 0.70. A change of insulator was 0.69 eV off for electrons, against 0.64, and 0.87 for holes, against 0.92. Without silica, both were about twice as far off as predicting no change. Against internal photoemission, the conduction edges of insulators other than silica lay 0.5 eV too low on silicon, on average, and 0.5 eV too high on germanium. Barriers for holes were 0.7 eV too high on average, and Al₂O₃'s and HfO₂'s on silicon 0.9 to 2.3 eV too high. Nine of the alloy channels weren't compared, SiGe among them. The channel's gap, which the barrier for electrons subtracts, is unchecked, as are the density, the permittivity and the bonds.", "properties": {}}, "caveats": ["By our own rule, a cell is partly crystallised if its cations' strongest Bragg peak is over half a perfect crystal's. Glassy ones have 0.15 to 0.4 of it, and some lie between.", "The hybrid's gaps of these glasses can miss those of real films by about 2 eV either way. Silica's is 9.9 eV against a measured 8.9 (Afanas'ev and Stesmans, 2000)."], "quench_ps": 14.1, "partly_crystallised": false, "density_g_cm3": 4.702, "optical_permittivity_zz": 4.082, "gap_ev": {"r2scan": 4.253, "hse06": 5.388, "dielectric_dependent_pbe0": 6.106, "dielectric_dependent_pbe0_with_vibrations": 5.867}, "cations": {"Sc": {"anions_around": 5.812, "median_bond_angstrom": 2.105}, "Ta": {"anions_around": 5.75, "median_bond_angstrom": 1.982}}, "largest_force_left_ev_angstrom": 0.026, "structure_from_learned_potential": {"lattice_angstrom": [[11.222, 0.0, 0.0], [0.0, 11.222, 0.0], [0.0, 0.0, 11.222]], "sites_fractional": [["O", 0.2885, 0.5165, 0.0454], ["Sc", 0.1815, 0.186, 0.1317], ["O", 0.2552, 0.3508, 0.811], ["O", 0.9637, 0.4107, 0.7432], ["Sc", 0.512, 0.758, 0.6693], ["Sc", 0.5819, 0.8472, 0.3728], ["O", 0.8409, 0.2067, 0.6103], ["O", 0.3394, 0.2378, 0.5036], ["Sc", 0.1138, 0.4472, 0.8717], ["O", 0.2913, 0.0974, 0.265], ["O", 0.3859, 0.8899, 0.6765], ["Ta", 0.3835, 0.6407, 0.3665], ["Sc", 0.6266, 0.7166, 0.9374], ["O", 0.7628, 0.6503, 0.0475], ["O", 0.9687, 0.0535, 0.3976], ["O", 0.5853, 0.1427, 0.5991], ["Sc", 0.0603, 0.7796, 0.8296], ["Sc", 0.2088, 0.8887, 0.6232], ["O", 0.7216, 0.8177, 0.2437], ["O", 0.9219, 0.8911, 0.8503], ["O", 0.3376, 0.2481, 0.0617], ["O", 0.1216, 0.2554, 0.5976], ["O", 0.4014, 0.7993, 0.2916], ["O", 0.5782, 0.3762, 0.4382], ["O", 0.4846, 0.5617, 0.9619], ["Sc", 0.4521, 0.128, 0.1515], ["Ta", 0.7686, 0.9404, 0.833], ["O", 0.6508, 0.749, 0.5414], ["O", 0.0103, 0.2083, 0.1802], ["O", 0.4922, 0.2856, 0.2344], ["O", 0.4341, 0.6856, 0.5264], ["O", 0.8052, 0.347, 0.9765], ["O", 0.1121, 0.7323, 0.6578], ["Sc", 0.2764, 0.3624, 0.6324], ["Sc", 0.5351, 0.473, 0.8099], ["Sc", 0.6889, 0.9876, 0.1301], ["O", 0.805, 0.9553, 0.6536], ["O", 0.929, 0.7924, 0.4652], ["O", 0.6739, 0.5861, 0.8221], ["O", 0.269, 0.7747, 0.0581], ["Sc", 0.0977, 0.7355, 0.3746], ["O", 0.7487, 0.1014, 0.8501], ["Sc", 0.3512, 0.9497, 0.8541], ["Ta", 0.8983, 0.1713, 0.3023], ["O", 0.4396, 0.7921, 0.9139], ["O", 0.4583, 0.376, 0.6768], ["O", 0.6519, 0.8243, 0.7709], ["O", 0.9939, 0.2881, 0.4151], ["Sc", 0.8156, 0.4741, 0.8484], ["Sc", 0.4162, 0.076, 0.5891], ["O", 0.1854, 0.9023, 0.8075], ["Ta", 0.8029, 0.8025, 0.5792], ["Sc", 0.2731, 0.6297, 0.6132], ["Sc", 0.9311, 0.4696, 0.3505], ["O", 0.5538, 0.7259, 0.1065], ["O", 0.2207, 0.3216, 0.2931], ["Sc", 0.0028, 0.5838, 0.6074], ["Sc", 0.458, 0.4232, 0.0948], ["O", 0.109, 0.3292, 0.0114], ["Sc", 0.1757, 0.1908, 0.428], ["O", 0.1286, 0.0119, 0.0684], ["O", 0.5145, 0.3332, 0.9332], ["Sc", 0.9335, 0.6402, 0.1017], ["Ta", 0.3345, 0.6476, 0.9356], ["O", 0.3954, 0.5003, 0.2586], ["O", 0.1585, 0.4991, 0.6554], ["O", 0.9881, 0.7848, 0.22], ["Sc", 0.3653, 0.2423, 0.8855], ["Sc", 0.6769, 0.242, 0.9287], ["O", 0.0482, 0.578, 0.4373], ["O", 0.8232, 0.5952, 0.2721], ["Sc", 0.4332, 0.8535, 0.1092], ["O", 0.6268, 0.1484, 0.0779], ["O", 0.3979, 0.6245, 0.7573], ["O", 0.6211, 0.4761, 0.1694], ["Sc", 0.205, 0.4812, 0.204], ["Sc", 0.3164, 0.9472, 0.366], ["Ta", 0.1257, 0.8576, 0.1175], ["Sc", 0.8722, 0.895, 0.3181], ["Sc", 0.399, 0.3572, 0.3778], ["Sc", 0.657, 0.3295, 0.288], ["O", 0.2407, 0.7762, 0.4803], ["O", 0.7381, 0.9296, 0.439], ["O", 0.8814, 0.4532, 0.5312], ["O", 0.4737, 0.9659, 0.4592], ["Sc", 0.9503, 0.3609, 0.0835], ["O", 0.2243, 0.6394, 0.2852], ["O", 0.6847, 0.3622, 0.7652], ["Sc", 0.6078, 0.3173, 0.6056], ["O", 0.5609, 0.6532, 0.3351], ["O", 0.9606, 0.5211, 0.9579], ["O", 0.0358, 0.7583, 0.0082], ["O", 0.1834, 0.6264, 0.8649], ["Sc", 0.7359, 0.0818, 0.5302], ["O", 0.7386, 0.1822, 0.3756], ["O", 0.8374, 0.3422, 0.2451], ["O", 0.2351, 0.0281, 0.5131], ["O", 0.5324, 0.9707, 0.216], ["Ta", 0.9598, 0.3144, 0.5949], ["O", 0.3971, 0.0094, 0.0182], ["O", 0.8733, 0.6905, 0.6832], ["Ta", 0.6734, 0.6376, 0.2025], ["O", 0.1722, 0.8824, 0.2772], ["O", 0.3229, 0.5001, 0.4809], ["O", 0.7002, 0.89, 0.9828], ["O", 0.0242, 0.4986, 0.1901], ["O", 0.3768, 0.1082, 0.7704], ["O", 0.8419, 0.0366, 0.204]]}, "structure_after_r2scan": {"lattice_angstrom": [[11.083, 0.42, -0.26], [0.42, 11.066, 0.178], [-0.26, 0.178, 11.471]], "sites_fractional": [["O", 0.2669, 0.5192, 0.0324], ["Sc", 0.1757, 0.153, 0.1145], ["O", 0.257, 0.3418, 0.841], ["O", 0.9428, 0.3986, 0.7464], ["Sc", 0.5401, 0.7309, 0.6735], ["Sc", 0.5802, 0.8686, 0.339], ["O", 0.8083, 0.2365, 0.5971], ["O", 0.3404, 0.2368, 0.5175], ["Sc", 0.1369, 0.4478, 0.9252], ["O", 0.298, 0.0965, 0.2458], ["O", 0.409, 0.894, 0.6672], ["Ta", 0.3943, 0.6648, 0.363], ["Sc", 0.6223, 0.7347, 0.9349], ["O", 0.7553, 0.6421, 0.0445], ["O", 0.9231, 0.0449, 0.4279], ["O", 0.5894, 0.1392, 0.5888], ["Sc", 0.0512, 0.7867, 0.8336], ["Sc", 0.24, 0.8665, 0.6046], ["O", 0.7291, 0.8268, 0.2342], ["O", 0.9248, 0.9196, 0.8605], ["O", 0.3368, 0.2646, 0.0775], ["O", 0.1085, 0.2341, 0.6136], ["O", 0.395, 0.8198, 0.2622], ["O", 0.5804, 0.3818, 0.4542], ["O", 0.4725, 0.565, 0.9729], ["Sc", 0.4553, 0.1473, 0.1717], ["Ta", 0.7627, 0.9526, 0.8256], ["O", 0.6927, 0.7042, 0.5785], ["O", 0.0277, 0.1928, 0.207], ["O", 0.4882, 0.2953, 0.2563], ["O", 0.4563, 0.6622, 0.5305], ["O", 0.8039, 0.3482, 0.9824], ["O", 0.1609, 0.706, 0.5907], ["Sc", 0.2708, 0.3019, 0.6753], ["Sc", 0.5193, 0.4764, 0.8176], ["Sc", 0.698, 0.987, 0.1204], ["O", 0.8068, 0.9542, 0.6537], ["O", 0.9377, 0.7669, 0.4687], ["O", 0.6493, 0.6017, 0.8135], ["O", 0.2716, 0.7695, 0.0494], ["Sc", 0.1119, 0.74, 0.3946], ["O", 0.7129, 0.1122, 0.8367], ["Sc", 0.3452, 0.9584, 0.8271], ["Ta", 0.8946, 0.1644, 0.3061], ["O", 0.4323, 0.806, 0.9102], ["O", 0.4372, 0.4055, 0.6674], ["O", 0.6487, 0.838, 0.7721], ["O", 0.9856, 0.2767, 0.4229], ["Sc", 0.8125, 0.4731, 0.853], ["Sc", 0.427, 0.0675, 0.5761], ["O", 0.1906, 0.8839, 0.7771], ["Ta", 0.8186, 0.7985, 0.5823], ["Sc", 0.3167, 0.5678, 0.6139], ["Sc", 0.935, 0.4613, 0.3484], ["O", 0.5539, 0.7465, 0.0998], ["O", 0.2255, 0.3327, 0.3306], ["Sc", 0.0369, 0.5846, 0.5916], ["Sc", 0.431, 0.4316, 0.1015], ["O", 0.0943, 0.2925, 0.0098], ["Sc", 0.1712, 0.2036, 0.4414], ["O", 0.1381, 0.9785, 0.0782], ["O", 0.5048, 0.3356, 0.9369], ["Sc", 0.931, 0.6337, 0.1024], ["Ta", 0.3237, 0.6579, 0.9292], ["O", 0.389, 0.5222, 0.2548], ["O", 0.1736, 0.4657, 0.6357], ["O", 0.9821, 0.7628, 0.224], ["Sc", 0.3756, 0.2187, 0.9149], ["Sc", 0.6724, 0.2497, 0.9385], ["O", 0.0717, 0.5617, 0.4054], ["O", 0.8202, 0.5898, 0.2688], ["Sc", 0.4186, 0.875, 0.0879], ["O", 0.6221, 0.1558, 0.0796], ["O", 0.3972, 0.6333, 0.7637], ["O", 0.6108, 0.4835, 0.1754], ["Sc", 0.1902, 0.5041, 0.2749], ["Sc", 0.2994, 0.9525, 0.3539], ["Ta", 0.1257, 0.8245, 0.1427], ["Sc", 0.8763, 0.8837, 0.3211], ["Sc", 0.3976, 0.3642, 0.3978], ["Sc", 0.6527, 0.342, 0.3027], ["O", 0.2834, 0.7895, 0.4436], ["O", 0.7336, 0.9079, 0.4461], ["O", 0.9052, 0.4705, 0.5264], ["O", 0.4706, 0.9755, 0.4334], ["Sc", 0.9507, 0.3494, 0.0916], ["O", 0.2128, 0.6862, 0.2563], ["O", 0.6722, 0.3689, 0.7776], ["Sc", 0.6108, 0.3124, 0.6177], ["O", 0.5684, 0.675, 0.3323], ["O", 0.9602, 0.5127, 0.9651], ["O", 0.0346, 0.7523, 0.0156], ["O", 0.1729, 0.6296, 0.8494], ["Sc", 0.747, 0.0793, 0.5162], ["O", 0.7247, 0.175, 0.3589], ["O", 0.8339, 0.3351, 0.2463], ["O", 0.2357, 0.026, 0.506], ["O", 0.5359, 0.976, 0.1922], ["Ta", 0.9492, 0.3177, 0.6042], ["O", 0.3748, 0.0394, 0.9881], ["O", 0.9329, 0.7149, 0.7004], ["Ta", 0.668, 0.6375, 0.1939], ["O", 0.1205, 0.9046, 0.2988], ["O", 0.3086, 0.5302, 0.4405], ["O", 0.7082, 0.895, 0.9752], ["O", 0.0256, 0.482, 0.1909], ["O", 0.3626, 0.1299, 0.7511], ["O", 0.8517, 0.0334, 0.2049]]}, "run_times": ["r²SCAN and HSE06 on the channel's crystal in our DFT code (8 atoms): 44 s on 16 vCPUs (Intel Xeon).", "melt and quench of the insulator on the channel with PET-MAD, 10 runs (228 atoms): 744 to 1,160 s each on 16 vCPUs (Intel Xeon).", "r²SCAN relaxation of the stack in our DFT code, 10 runs (228 atoms): 250 to 627 s each on 16 vCPUs (Intel Xeon).", "melt, quench and vibrations of the glass with PET-MAD, on its energy's gradient, 6 runs (108 atoms): 2,922 to 3,204 s each on 4 vCPUs (Intel Xeon).", "r²SCAN relaxation of the glass in our DFT code, 6 runs (108 atoms): 87 to 781 s each on 16 vCPUs (AMD EPYC, Intel Xeon).", "levels of the glass in our DFT code, once with HSE06 and twice with dielectric-dependent PBE0, 6 runs (108 atoms): 212 to 793 s each on 16 vCPUs (AMD EPYC, Intel Xeon)."]}